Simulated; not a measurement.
{"formula": "Y6MgAg5", "space_group": "Immm", "property": "orbital make-up of the electronic states", "method": {"name": "r²SCAN, with Löwdin's projections of the states", "program": "our DFT code", "known_error": "In our tests on 61 crystals, our DFT code and VASP agreed within 0.05 eV on a centre and 1 point on a share nine times in ten, but another choice of orbitals often changes a share by 10 to 60% of itself, and typically moves a centre by 0.1 eV, or by 0.3 for an early metal's d and 0.7 for a metal's p."}, "notes": ["Our DFT code projects the states on free atoms' orbitals, made orthogonal by Löwdin's method, and our own script averages over energy, so counts and shares are approximate.", "A shell's centre is the mean energy of the middle 80% of its filled states, over all its element's atoms, and its marks are the means around their 10% and 90% points. Its count includes its share of the bonds, so a formally empty shell has one too.", "Energies are from the Fermi level, and states are counted down to −12 eV, or −17 for Y 4d. A shell may have gaps between its marks, so its centre is a mean and needn't be a level. Weight in a distant band can pull a mark far out, and the centre too.", "Densities of states are of both spins, and are converged to about 5%, except beside narrow peaks and in dips. Those at the Fermi level are averaged over about 0.1 eV, so beside a steep edge they take in its tail.", "The rest of the states lies in shells that aren't named, such as most elements' outer s, or in no orbital, as between the atoms. Most metals' empty p shells aren't projected on, so their neighbours' counts and shares take in part of that weight.", "The d shell of Y is wide enough to take in part of the neighbours' states, so its weight in the filled states and at the Fermi level can be too high."], "values": {"filled_shells": {"Y 4d": {"electrons_per_atom": 2.2, "centre_eV": -1.76, "lower_mark_eV": -5.0, "upper_mark_eV": -0.3}, "Ag 4d": {"electrons_per_atom": 9.7, "centre_eV": -5.21, "lower_mark_eV": -5.5, "upper_mark_eV": -4.8}}, "states_at_the_fermi_level_per_eV_per_atom": 0.61, "mean_states_per_eV_per_atom_in_ranges_from_the_fermi_level": {"−1.5 to 0 eV": 0.62, "−0.3 to 0 eV": 0.57, "0 to 0.3 eV": 0.77, "0 to 1.5 eV": 0.88}, "shares_at_the_fermi_level_percent": {"Y 4d": 69, "Ag 4d": 4, "the rest": 28}, "states_at_the_fermi_level_per_eV_per_atom_of_its_element": {"Y 4d": 0.84, "Ag 4d": 0.054}}, "structure": {"cell": {"a": 5.157, "b": 7.307, "c": 15.5}, "sites": [["Y", "4g", 0, 0.2602, 0], ["Y", "8l", 0, 0.2459, 0.3294], ["Mg", "2b", 0, 0.5, 0.5], ["Ag", "2c", 0.5, 0.5, 0], ["Ag", "4i", 0, 0, 0.1551], ["Ag", "4j", 0.5, 0, 0.3332]], "relaxed_in": "r²SCAN", "starting_structure": "a calculated one from the Alexandria database"}, "ground_state": {"method": "r²SCAN", "program": "our DFT code", "energy_above_hull_meV_per_atom": 10, "magnetic_order": "none"}, "notes_on_the_results": {"notes": ["Within 1.5 eV of the Fermi level the density of states, per eV and atom and averaged over about 0.1 eV, is highest (1.63) at +0.55 eV. It stays above half of that from +0.18 to +0.78 eV. Within 1.5 eV of the Fermi level it is lowest (0.18) at +0.95 eV."]}, "run_times": {"this_property": ["Our DFT code, r²SCAN single point with density of states (12 atoms, 7×7×7 k-mesh, 14×14×14 k-mesh for the density of states): 72 s on 16 vCPUs (AMD EPYC)."]}}